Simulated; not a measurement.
{"material": "amorphous SiO₂/largely crystalline HfO₂ with an oxide layer of 50% Ce and 50% Sn", "family": "dipole layers between amorphous silica and largely crystalline hafnia", "design": {"dopant": "Sn", "codopant": "Ce", "share": 50}, "added_cations_1e14_per_cm2": {"Ce": 3.63, "Sn": 3.63}, "method": "Learned potentials made this structure. NEP89 quenched the two films, and PET-MAD relaxed them, and then, with every mass set to 25 u, melted the middle of the stack at 5000 K, held it at 3200 K for 4.5 ps, cooled it to 1400 K in 9 ps and then to 100 K, and relaxed it. r²SCAN at 500 eV (PAW, Γ point, dipole correction) then relaxed it for up to 12 steps, towards 0.12 eV/Å. Atoms tagged 0 stayed where the potentials put them, and those tagged 2 moved as one body. The undoped stacks' and crystalline oxides' values were calculated beforehand in the DFT code, with the same PAW files. A threshold shift is the vacuum step of a blank, which is the same stack with a layer of HfO₂, less this stack's.", "check_against_measurements": "This method missed its check: for six elements, differences between mean shifts were 0.32 V off, where 0.25 was allowed and predicting no change gives 0.44. That supports a large change's direction, and not its size. The other quantities are unchecked. No measured shift was compared for Ce. No measured shift was compared for Sn.", "limits": "There is no silicon channel, gate metal or fixed charge, and the layer was put at the interface by hand. The potentials have no explicit long-range electrostatics. PET-MAD's energies favour large dipoles more than r²SCAN's do, so it probably exaggerates differences between layers. The slab's free faces can set its gap. The melt's height is fixed by an assumed volume for each oxide, which the added thickness mostly repeats.", "note": "This is one small glass. Its step scatters from glass to glass by 0.6 to 1.2 V, depending on the layer, so only the mean of many is a prediction. A state's shares are as the DFT code divides it among the atoms, and another division would give other shares.", "zero_of_the_shifts": "The blank only adds HfO₂ to HfO₂, which should shift nothing, yet its vacuum step lies 0.26 ± 0.05 V from that of the stack with no layer, for an unknown cause. So the zero of these shifts is unsure by about that much, and those from the blank were mostly more negative than the measured ones.", "threshold_shift_of_all_cells_V": {"mean": -0.331, "standard_error": 0.055, "cells": 119, "mean_from_the_stack_with_no_layer": -0.073}, "r2SCAN": {"vacuum_step_hafnia_less_silica_eV": -1.372, "slab_gap_eV": 1.227, "highest_filled_state_shares": {"O": 0.94, "Si": 0.0, "Hf": 0.05, "Ce": 0.0, "Sn": 0.0}, "lowest_empty_state_shares": {"O": 0.03, "Si": 0.0, "Hf": 0.0, "Ce": 0.96, "Sn": 0.0}, "threshold_shift_V": -0.305, "largest_force_left_eV_per_angstrom": 0.206, "dopants": {"Ce": {"effective_coordination_number": 4.57, "oxygen_bond_angstrom": 2.197, "share_of_its_oxygens_on_Si": 0.26, "share_of_its_oxygens_on_Hf": 0.63}, "Sn": {"effective_coordination_number": 5.13, "oxygen_bond_angstrom": 2.033, "share_of_its_oxygens_on_Si": 0.42, "share_of_its_oxygens_on_Hf": 0.47}}, "Si_O_Si_bridges": 42, "oxygens_on_one_Si": 13, "O_O_bonds": 0}, "structure_from_the_learned_potentials": {"cell_angstrom": [10.5, 10.5, 30.0], "elements": "O O O O Si O O Si Si Si O O Si O O O O Si Si O O O O O Si Si O Si O O O O O Si Si Si O Si Si Si Si O O O O O O Si O O O O O O O O O O Si Si Si O O Si O O Si O O O Si O O O Hf O O Hf O O O Hf O O Hf O Hf Hf O O O O Hf Hf Hf O O O Hf Hf O O O O O O O Hf Hf Hf Hf O O Hf Hf O O O O Hf O O Hf Hf O Hf O Hf O O O Hf O O O O O O Hf O O O O O O O O O Ce Ce Ce O Sn O Sn O O Ce O O O O O O O Sn Sn O", "tags": "010010111110011101101110100110101000000001110010011010100001000001101110212112121222212221121112211222222211111112221111121121121212121222221211111111111111111111111111", "positions_angstrom": [[6.782, 2.084, 7.737], [8.927, 8.241, 11.283], [2.41, 1.189, 8.535], [6.141, 0.869, 5.498], [10.078, 0.882, 13.711], [6.708, 7.78, 6.766], [6.771, 7.104, 10.566], [10.472, 2.073, 11.125], [10.32, 5.089, 10.032], [5.445, 6.555, 11.286], [8.131, 6.602, 14.07], [4.824, 8.987, 5.619], [7.979, 6.825, 7.184], [5.755, 6.606, 15.67], [4.105, 3.725, 10.375], [0.891, 5.98, 10.891], [10.348, 5.186, 8.419], [2.427, 0.503, 9.995], [8.317, 7.21, 10.157], [9.706, 1.882, 8.14], [1.375, 1.328, 10.891], [4.925, 7.756, 12.227], [8.886, 5.71, 10.432], [5.014, 4.557, 7.935], [5.256, 1.002, 11.387], [10.426, 5.354, 6.804], [1.465, 5.712, 6.352], [1.571, 6.236, 12.339], [2.097, 9.446, 9.614], [2.702, 5.34, 8.63], [10.46, 3.554, 10.502], [10.083, 3.88, 6.248], [8.088, 5.643, 16.35], [9.359, 0.531, 8.974], [7.016, 2.098, 6.125], [4.957, 0.007, 6.226], [5.346, 5.989, 5.676], [6.513, 0.741, 8.594], [1.21, 9.049, 8.258], [5.143, 7.518, 6.286], [9.977, 2.309, 6.594], [5.575, 5.12, 12.079], [10.173, 2.193, 12.712], [1.704, 7.762, 12.78], [9.336, 6.486, 6.309], [7.905, 10.429, 8.613], [3.781, 0.68, 10.833], [2.366, 6.455, 7.503], [0.948, 1.643, 6.259], [5.568, 10.396, 12.498], [6.208, 0.968, 10.117], [7.331, 5.355, 7.373], [6.641, 8.72, 14.016], [8.602, 1.874, 5.785], [4.517, 6.273, 10.006], [1.222, 7.476, 8.048], [6.362, 3.542, 5.724], [3.753, 7.246, 7.149], [2.174, 0.802, 6.939], [4.67, 3.755, 11.936], [5.979, 4.816, 6.654], [10.334, 9.829, 8.533], [5.356, 10.391, 7.823], [4.13, 4.898, 9.251], [1.809, 9.721, 6.91], [3.706, 3.103, 13.098], [7.084, 5.801, 15.077], [3.577, 0.885, 6.118], [9.375, 1.056, 10.494], [2.956, 5.421, 12.49], [5.238, 8.985, 13.256], [8.545, 7.534, 8.504], [7.604, 5.625, 22.676], [5.805, 5.969, 20.754], [2.352, 6.744, 22.972], [9.781, 1.497, 15.191], [6.057, 8.972, 19.95], [9.354, 1.492, 22.974], [2.589, 2.145, 18.191], [7.602, 8.151, 22.484], [10.168, 8.32, 14.433], [4.102, 4.16, 24.072], [4.094, 2.904, 22.489], [5.853, 8.117, 24.435], [2.352, 1.495, 22.974], [0.034, 4.661, 16.413], [5.854, 6.743, 22.967], [4.102, 9.41, 24.07], [2.355, 5.31, 24.502], [9.46, 4.158, 20.923], [7.873, 2.709, 16.764], [0.599, 8.15, 22.486], [0.608, 10.186, 20.511], [1.909, 9.034, 14.323], [3.931, 4.915, 20.233], [5.856, 5.309, 24.496], [0.6, 2.901, 22.491], [5.293, 2.89, 16.568], [3.839, 1.343, 19.83], [5.854, 1.493, 22.972], [9.353, 2.865, 24.444], [2.35, 8.117, 24.442], [5.852, 0.057, 24.499], [2.354, 0.059, 24.5], [4.102, 0.378, 22.68], [7.602, 2.901, 22.488], [7.48, 0.622, 18.71], [9.479, 7.733, 19.142], [3.977, 6.636, 16.561], [7.399, 10.336, 20.508], [4.159, 8.279, 20.229], [3.777, 5.257, 18.109], [1.692, 10.088, 16.198], [0.602, 9.406, 24.071], [7.603, 9.405, 24.069], [9.354, 0.056, 24.501], [2.122, 2.802, 15.559], [3.027, 9.834, 20.051], [9.038, 6.818, 20.918], [6.361, 2.278, 18.215], [9.702, 1.314, 20.854], [7.603, 0.376, 22.682], [0.445, 3.042, 20.389], [7.874, 5.194, 20.497], [9.352, 8.114, 24.438], [1.732, 8.807, 17.757], [6.556, 0.504, 15.947], [7.604, 4.159, 24.069], [4.771, 3.144, 19.391], [9.352, 5.308, 24.498], [0.738, 0.066, 18.526], [0.603, 4.158, 24.075], [1.97, 1.421, 20.831], [5.852, 2.868, 24.44], [0.902, 8.318, 19.626], [0.603, 0.374, 22.681], [0.605, 5.623, 22.682], [2.352, 2.868, 24.446], [9.355, 6.742, 22.969], [4.094, 8.153, 22.486], [10.282, 2.921, 18.436], [4.102, 5.627, 22.681], [3.385, 4.988, 15.577], [4.907, 0.633, 18.29], [8.746, 0.034, 13.324], [3.929, 9.162, 14.194], [3.885, 8.091, 18.085], [3.026, 6.708, 20.613], [0.716, 1.546, 16.856], [10.192, 6.461, 15.511], [6.299, 9.487, 17.467], [0.102, 7.718, 17.355], [3.482, 3.48, 17.022], [8.906, 5.813, 18.778], [2.378, 4.165, 14.049], [0.995, 0.119, 13.593], [2.294, 7.563, 15.936], [6.944, 2.196, 14.874], [2.188, 4.092, 20.408], [7.937, 8.468, 17.942], [0.771, 5.376, 13.62], [6.802, 4.286, 14.522], [9.195, 9.401, 20.356], [7.378, 3.809, 19.037], [5.78, 1.137, 20.865], [8.912, 4.208, 17.603], [8.493, 8.537, 13.244], [5.694, 2.444, 12.035]]}, "structure_after_r2SCAN": {"cell_angstrom": [10.5, 10.5, 30.0], "elements": "O O O O Si O O Si Si Si O O Si O O O O Si Si O O O O O Si Si O Si O O O O O Si Si Si O Si Si Si Si O O O O O O Si O O O O O O O O O O Si Si Si O O Si O O Si O O O Si O O O Hf O O Hf O O O Hf O O Hf O Hf Hf O O O O Hf Hf Hf O O O Hf Hf O O O O O O O Hf Hf Hf Hf O O Hf Hf O O O O Hf O O Hf Hf O Hf O Hf O O O Hf O O O O O O Hf O O O O O O O O O Ce Ce Ce O Sn O Sn O O Ce O O O O O O O Sn Sn O", "tags": "010010111110011101101110100110101000000001110010011010100001000001101110212112121222212221121112211222222211111112221111121121121212121222221211111111111111111111111111", "positions_angstrom": [[6.782, 2.084, 7.737], [8.901, 8.23, 11.203], [2.41, 1.189, 8.535], [6.141, 0.869, 5.498], [10.072, 0.686, 13.573], [6.708, 7.78, 6.766], [6.769, 7.034, 10.434], [10.494, 2.045, 11.115], [10.327, 5.051, 10.015], [5.446, 6.624, 11.219], [7.92, 6.522, 13.78], [4.824, 8.987, 5.619], [7.979, 6.825, 7.184], [5.61, 6.509, 15.466], [4.089, 3.711, 10.342], [0.977, 5.899, 10.797], [10.348, 5.186, 8.419], [2.445, 0.491, 9.982], [8.327, 7.172, 10.115], [9.706, 1.882, 8.14], [1.41, 1.338, 10.874], [5.039, 7.927, 12.096], [8.921, 5.697, 10.448], [5.014, 4.557, 7.935], [5.241, 1.121, 11.365], [10.426, 5.354, 6.804], [1.465, 5.712, 6.352], [1.709, 5.942, 12.225], [2.106, 9.438, 9.612], [2.702, 5.34, 8.63], [10.444, 3.526, 10.518], [10.083, 3.88, 6.248], [7.988, 5.421, 15.986], [9.359, 0.531, 8.974], [7.016, 2.098, 6.125], [4.957, 0.007, 6.226], [5.346, 5.989, 5.676], [6.513, 0.741, 8.594], [1.21, 9.049, 8.258], [5.143, 7.518, 6.286], [9.977, 2.309, 6.594], [5.483, 5.231, 12.073], [10.284, 2.104, 12.729], [1.993, 7.405, 12.768], [9.336, 6.486, 6.309], [7.905, 10.429, 8.613], [3.8, 0.674, 10.818], [2.366, 6.455, 7.503], [0.948, 1.643, 6.259], [5.541, 10.596, 12.593], [6.221, 0.991, 10.125], [7.331, 5.355, 7.373], [6.642, 8.803, 14.021], [8.602, 1.874, 5.785], [4.453, 6.304, 9.998], [1.222, 7.476, 8.048], [6.362, 3.542, 5.724], [3.753, 7.246, 7.149], [2.174, 0.802, 6.939], [4.468, 3.91, 11.964], [5.979, 4.816, 6.654], [10.334, 9.829, 8.533], [5.356, 10.391, 7.823], [4.13, 4.898, 9.251], [1.809, 9.721, 6.91], [3.821, 2.932, 13.228], [6.915, 5.712, 14.81], [3.577, 0.885, 6.118], [9.388, 1.042, 10.498], [2.987, 4.927, 12.293], [5.258, 9.084, 13.225], [8.545, 7.534, 8.504], [7.404, 5.283, 22.347], [5.593, 5.689, 20.436], [2.152, 6.402, 22.643], [9.725, 1.152, 15.08], [5.914, 8.676, 19.619], [9.154, 1.151, 22.645], [2.304, 1.811, 18.056], [7.402, 7.81, 22.155], [10.161, 8.07, 14.19], [3.902, 3.819, 23.743], [3.894, 2.562, 22.16], [5.653, 7.775, 24.106], [2.152, 1.154, 22.645], [-0.131, 4.335, 16.085], [5.654, 6.401, 22.638], [3.902, 9.068, 23.741], [2.155, 4.968, 24.173], [9.263, 3.769, 20.589], [7.547, 2.535, 16.277], [0.399, 7.809, 22.157], [0.381, 9.747, 20.289], [1.918, 8.824, 14.208], [3.723, 4.562, 20.039], [5.656, 4.967, 24.167], [0.401, 2.56, 22.162], [4.92, 2.69, 16.269], [3.671, 0.954, 19.554], [5.654, 1.151, 22.643], [9.153, 2.524, 24.115], [2.15, 7.776, 24.113], [5.653, -0.285, 24.17], [2.154, -0.283, 24.171], [3.902, 0.036, 22.351], [7.402, 2.559, 22.159], [7.301, 0.321, 18.338], [9.27, 7.367, 18.814], [3.817, 6.32, 16.335], [7.234, 10.059, 20.148], [4.057, 7.897, 19.932], [3.566, 4.997, 17.932], [1.664, 9.751, 16.078], [0.402, 9.064, 23.742], [7.403, 9.064, 23.74], [9.154, -0.286, 24.172], [1.974, 2.383, 15.437], [2.844, 9.405, 19.669], [8.832, 6.44, 20.583], [6.139, 1.932, 17.784], [9.485, 0.932, 20.54], [7.404, 0.034, 22.353], [0.252, 2.662, 20.054], [7.693, 4.806, 20.158], [9.152, 7.772, 24.109], [1.63, 8.441, 17.618], [6.204, 0.455, 15.82], [7.404, 3.817, 23.74], [4.513, 2.808, 19.025], [9.152, 4.966, 24.169], [0.537, -0.354, 18.328], [0.404, 3.816, 23.746], [1.785, 1.016, 20.544], [5.652, 2.527, 24.111], [0.68, 7.9, 19.398], [0.404, 0.033, 22.352], [0.405, 5.281, 22.353], [2.152, 2.526, 24.117], [9.155, 6.4, 22.64], [3.894, 7.811, 22.157], [10.024, 2.592, 18.114], [3.902, 5.285, 22.352], [3.064, 4.695, 15.455], [4.687, 0.304, 17.984], [8.771, -0.105, 13.053], [3.929, 9.151, 14.14], [3.76, 7.73, 17.834], [2.837, 6.368, 20.315], [0.537, 1.12, 16.71], [10.103, 6.184, 15.241], [6.153, 9.216, 17.022], [-0.017, 7.378, 17.089], [3.178, 3.22, 16.978], [8.7, 5.445, 18.435], [2.168, 3.706, 13.975], [0.976, -0.112, 13.452], [2.19, 7.283, 15.714], [6.233, 2.174, 14.511], [1.966, 3.749, 20.122], [7.784, 8.171, 17.568], [0.812, 5.089, 13.408], [6.453, 4.244, 14.28], [8.97, 9.028, 20.03], [7.16, 3.448, 18.667], [5.587, 0.829, 20.539], [8.695, 3.876, 17.206], [8.452, 8.44, 13.135], [5.646, 2.593, 11.962]]}, "run_times": ["melt and quench of 2 cells with the learned potential PET-MAD, 64 runs (168 atoms): 2,200 to 5,643 s each on 4 vCPUs (AMD EPYC, Intel Xeon).", "r²SCAN relaxation, 127 runs (168 atoms): 482 to 7,716 s each on 16 vCPUs (AMD EPYC, Intel Xeon).", "HSE06 single point, 4 runs (168 atoms): 494 to 1,278 s each on 16 vCPUs (AMD EPYC, Intel Xeon)."]}